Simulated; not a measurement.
{"formula": "Hf3SnO8", "space_group": "P2", "property": "relaxed structure and formation energy", "method": {"name": "r²SCAN", "program": "dft", "known_error": "On oxides and halides in our tests, it missed measured formation enthalpies by 0.07 eV per atom and volumes by 1% on average. Its competing phases and elements may have used one too. Put on one zero, their energies agreed within 0.13 meV per atom in nine of ten, but about one magnetic run in fifty ended in another state."}, "notes": ["A learned potential took the relaxation's first steps, and DFT finished it. No distortion of lower symmetry was looked for, except any that an order of spins or orbitals brings, so the crystal may be unstable against one.", "The values with spin–orbit coupling rest on a further run, with no atom moved. All the others leave it out.", "The hull is built from a list of measured and predicted phases of these elements, in the same method. Most of those were relaxed by a learned potential and then loosely by DFT, which in a few left the potential's cell as it was.", "In our tests the cohesive energies of 22 transition metals missed by 0.4 eV per atom on average, and a compound carries its elements' errors in proportion.", "A label such as Hf1 counts that element's sites, in the structure's order.", "The formation energy is relative to hcp Hf, grey Sn and O₂ molecules.", "Our list of phases has no other structure of this formula, so none was compared.", "The relaxed crystal is itself among the listed phases, one from the Materials Project.", "The gap in r²SCAN is typically 20 to 30% too narrow, by our tests."], "structure": {"cell": {"a": 4.882, "b": 5.728, "c": 5.217, "beta": 90.51}, "sites": [["Hf", "1a", 0, 0, 0], ["Hf", "1b", 0, 0.6424, 0.5], ["Hf", "1c", 0.5, 0.4998, 0], ["Sn", "1d", 0.5, 0.1474, 0.5], ["O", "2e", 0.2208, 0.7115, 0.83], ["O", "2e", 0.231, 0.9239, 0.329], ["O", "2e", 0.2729, 0.4225, 0.3251], ["O", "2e", 0.2752, 0.2105, 0.8249]], "relaxed_in": "r²SCAN", "before_relaxation": {"source": "a calculated one from the Materials Project", "space_group": "P2", "cell": {"a": 4.908, "b": 5.779, "c": 5.251, "beta": 90.37}, "sites": [["Hf", "1a", 0, 0, 0], ["Hf", "1b", 0, 0.6467, 0.5], ["Hf", "1c", 0.5, 0.5021, 0], ["Sn", "1d", 0.5, 0.1506, 0.5], ["O", "2e", 0.2214, 0.7132, 0.8295], ["O", "2e", 0.228, 0.9267, 0.3287], ["O", "2e", 0.2733, 0.4284, 0.3252], ["O", "2e", 0.2744, 0.213, 0.8287]]}}, "values": {"formation_energy_eV_per_atom": -3.285, "energy_above_hull_meV_per_atom": 34, "cohesive_energy_eV_per_atom": 7.04, "band_gap_eV": 4.41, "gap_is_direct": false, "least_direct_gap_eV": 4.53, "density_g_per_cm3": 8.9, "volume_Å3_per_atom": 12.16, "magnetic_order": "none", "formation_energy_with_spin_orbit_eV_per_atom": -3.28, "band_gap_with_spin_orbit_eV": 4.41, "least_direct_gap_with_spin_orbit_eV": 4.52, "dimensions_of_bonding": 3, "is_polar": true, "nearest_neighbours_Å": {"Hf–O": 2.02, "Sn–O": 2.03}, "neighbours": {"Hf1, Hf2 and Hf3": "6 O at 2.02 to 2.18 Å [HfO₆ octahedron, angles 77 to 107°]", "Sn": "6 O (2 at 2.03, 2 at 2.06 and 2 at 2.13 Å) [SnO₆ octahedron, angles 78 to 102°]", "O1": "3 Hf (1 at 2.02, 1 at 2.06 and 1 at 2.17 Å)", "O2, O3 and O4": "1 Sn at 2.03 to 2.13 Å and 2 Hf at 2.03 to 2.18 Å"}, "shortest_distances_of_other_pairs_Å": {"Hf–Sn": 3.3, "Hf–Hf": 3.32}, "lowest_mixture_of_other_formulas": [{"formula": "HfO2", "space_group": "P2_1/c", "share_of_atoms": 0.75, "formation_energy_eV_per_atom": -3.802, "structure_is_from": "the Materials Project"}, {"formula": "SnO2", "space_group": "P4_2/mnm", "share_of_atoms": 0.25, "formation_energy_eV_per_atom": -1.869, "structure_is_from": "the Materials Project"}], "energy_above_that_mixture_meV_per_atom": 34}, "notes_on_the_results": {"notes": ["Through their 6 O, Hf1 and Hf2 each share edges with 2 Hf, and corners with 4 Hf (Hf–O–Hf 126 to 128°) and 4 Sn. Through its 6 O, Hf3 shares edges with 2 Sn, and corners with 8 Hf (Hf–O–Hf 126 to 128°). Through its 6 O, Sn shares edges with 2 Hf, and corners with 8 Hf.", "No moments survive from a start with parallel spins.", "The band gap is indirect, from Γ to the zone-boundary point k = (0, 0, 0.5). The least direct gap lies at the zone-boundary point k = (0, 0, 0.5). Here k is in the reciprocal axes of the conventional cell."]}, "run_times": {"relaxation_and_ground_state": ["r²SCAN single point, 3 runs (12 atoms): from 13 s (48 k-points) to 30 s (256 k-points) on 4 vCPUs, summing to 59 s.", "r²SCAN relaxation (12 atoms, 72 k-points, 4 steps): 11 s on 4 vCPUs (Intel Xeon 6975P-C).", "r²SCAN single point with band energies, 2 runs (12 atoms, 72 k-points): 26 s (bands at 20 k-points) and 55 s (bands at 147 k-points) on 4 vCPUs (Intel Xeon).", "r²SCAN+SOC single point with band energies (12 atoms, 48 k-points, bands at 14 k-points): 17 s on 16 vCPUs (Intel Xeon).", "Together these used 15 vCPU-minutes."]}}